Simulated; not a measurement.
{"film": "amorphous In–Zn oxide (In:Zn = 1:5)", "defect": "one added H", "method": "Plane-wave PAW DFT in VASP 6.6.1, with the potentials In_d, Ga_d_GW, Zn, O and H, at 450 eV, in a periodic amorphous cell of about 72 metal atoms, made self-consistent at the one k-point (¼, ¼, ¼). Each run begins with a rough one in PBEsol, which in a charged cell gives a BRMIX warning, as it starts from neutral atoms. Every run is a single point at a structure that r²SCAN relaxed in our DFT code, in a cell that a learned potential had quenched. A defect's structure is a minimum from a search about one site. It needn't be the lowest there, nor its charge the stable one. The cell has one defect for about 100 O, and a uniform background cancels any charge. Its O are matched to the perfect film's by the least movement, which also names any vacant site, and a distance from the defect is from the nearest of that site and its H. r²SCAN and LAK are meta-GGAs, and HSE06 is a screened hybrid. A shift is a core electron's binding energy, as XPS sees it, less its element's mean in the perfect cell. An initial-state shift has no hole, and is that of the depth of r²SCAN's 1s level, for the metals too. A shift with the hole comes from the cost in total energy of taking an electron from one atom's O 1s, In 3d, Ga 2p or Zn 2p shell and out of the cell, while the valence electrons relax, without spin, and the atoms and the other core electrons are held. That cost less the 1s level's depth is set against its mean over eight O, or two atoms of that metal, drawn at random from the perfect cell, and the difference is added to the initial-state shift. A defect's cell is aligned with the perfect one on the levels of the half of the atoms that lie furthest from the defect. The atoms described are any hydroxyl's O, the nearest metal to any H on metal and, where electrons are trapped, the nearby metal or pair of metals whose spheres gain most s electrons in r²SCAN. Beside an H, those must also match the metals that hold the electrons in our DFT code. If that leaves no O or no metal, the most changed one is added, which is that within 4 Å whose 1s level the defect moves most, up or down. In, Ga and Zn count as bonded to O within 2.65, 2.35 and 2.5 Å, and to H within 2.45, 2.2 and 2.25, and H to O within 1.3.", "film's_making": "The film is modelled by 6 cubic, periodic and stoichiometric cells of 150 atoms, with no surface and no hydrogen of their own. A learned potential cooled each from a melt, at 30 K/ps from 1,900 to 700 K, at no pressure. Most compositions were cooled more slowly, but those like this one then tend to crystallise. 2 more of this film's cells were dropped for beginning to crystallise. r²SCAN relaxed the cells to zero pressure, though a cube keeps a shear stress of about 1 GPa, and aged them: it put a vacancy (neutral, and +2) or a proton at each O, or a hydride beside each metal atom, relaxed, undid that and relaxed again, and kept any form that was over 0.04 eV lower with no O–O or metal–metal bond. A wider search can still find lower ones. A sputtered or ALD film isn't made so, and its structure may differ.", "known_errors": "An initial-state shift can have the wrong sign beside a defect: in our first 450 or so defects, r²SCAN's hole added 0.4 to 1.0 eV at a hydroxyl, and took 0.3 to 1.0 eV from a metal with trapped electrons, 0.2 ± 0.1 from a hydride's metal and 0.1 ± 0.2 from an O beside a vacancy. Beside a charged defect that was alone, with no free carriers, the shifts would be roughly 0.2 eV higher for each positive charge and lower for each negative one, which can be 100% of them, and that isn't added. The few drawn atoms leave the zero of the shifts with a hole unsure by about 0.04 eV, or 8% of a shift of 0.5 eV. In five defects' cells, a cutoff of 600 eV or four k-points moved r²SCAN's shifts by at most 0.01 eV, or 2% of their mean size. Between gases, such shifts were within about 5% of those of PySCF with all electrons, though each metal had only two or three gases. No larger cell was tried, and no second code has repeated a film.", "lab_check": "Against hydroxyls' measured O 1s shifts in eight crystalline hydroxides and oxyhydroxides, r²SCAN's were 14% (0.16 eV) off on average, mostly too small, which passes our bar of 25%. LAK's and HSE06's were 12% off. In amorphous InGaZnO₄, ZnGa₂O₄ and ZnAl₂O₄, seven separations of O 1s from a metal's line, less the same in that metal's own oxide, were 92% (0.23 eV) off in r²SCAN, which misses that bar, though the sources themselves scatter by 0.1 to 0.3 eV. The shifts of metal–metal bonds in GaSe and InSe had the right sign and were 33% too small, but are too few for a test. No shift at a vacancy or a hydride was checked.", "series": "XPS shifts: added H atoms in amorphous In–Zn oxide (In:Zn = 1:5)", "cell": {"name": "cell 6, site 72", "atoms_with_no_defect": "In12 Zn60 O78", "side_Å": 12.22, "film's_density_g/cm³": 5.92}, "charge": "+1", "hydrogen_is": "a hydroxyl", "atoms_within_4_Å_of_the_defect_or_described_below,_by_their_numbers_in_this_cell,_xyz_in_Å": "H 150: 0.00 0.00 0.00; O 138: -0.30 -0.16 0.93; O 141: 0.40 0.19 -1.66; Zn 30: -1.88 1.16 0.81; Zn 70: 2.08 -1.10 -0.46; Zn 26: 1.33 0.41 2.03; O 91: -0.76 2.55 -0.11; O 79: 0.78 -2.50 -0.66; In 2: -1.05 -2.46 0.42; Zn 13: 0.57 2.15 -1.59; In 5: -1.51 -0.08 -2.44; O 72: -2.57 -1.25 -0.42; O 131: 2.70 -0.71 1.27; O 93: 2.14 2.56 -0.52; Zn 60: 1.87 -0.17 -2.88; Zn 14: 0.62 3.23 1.15; O 94: -1.91 1.65 2.71; O 110: -2.63 1.59 -2.13; O 78: 3.40 -0.11 -1.59; O 89: 1.72 2.32 2.47; Zn 28: 0.11 -2.91 -2.51; O 109: -1.26 -2.67 2.55", "atoms": [{"line": "O 1s of atom 138", "is": "a hydroxyl's O", "neighbours_(and_how_many_O_each_metal_has)": "Zn at 2.04 Å (4 O), Zn at 2.06 Å (4 O), In at 2.47 Å (6 O); H at 0.989 Å", "from_the_defect_Å": 0.99, "in_the_perfect_film": "Zn at 1.96 Å (4 O), Zn at 2.00 Å (4 O), Zn at 2.12 Å (4 O), In at 2.24 Å (6 O)", "moved_from_there_Å": 0.24, "initial-state_shift_in_r²SCAN_eV": 0.54, "of_which_the_change_from_the_perfect_film_eV": 1.18, "shift_with_the_hole_eV": {"r²SCAN": 1.15, "LAK": 1.31, "HSE06": 1.16}}, {"line": "Zn 2p of atom 70", "is": "the most changed metal within 4 Å", "neighbours": "O at 1.87, 1.92, 1.99 and 2.43 Å; nearest metal Zn at 2.60 Å", "from_the_defect_Å": 2.4, "in_the_perfect_film": "O at 1.90, 1.97, 2.00 and 2.12 Å; nearest metal Zn at 2.63 Å", "moved_from_there_Å": 0.81, "initial-state_shift_in_r²SCAN_eV": 0.45, "of_which_the_change_from_the_perfect_film_eV": 0.85, "shift_with_the_hole_eV": {"r²SCAN": 0.35, "LAK": 0.37, "HSE06": 0.38}}], "other_atoms_within_4_Å": {"columns": "the atom (and its neighbours), its distance from the defect in Å, its initial-state shift in r²SCAN, and the change in that from the perfect film, in eV", "rows": ["O 141 (InZn3) 1.71 0.22 -0.07", "Zn 30 (4 O) 2.35 0.08 0.21", "Zn 26 (4 O) 2.46 -0.11 0.17", "O 91 (Zn4) 2.66 0.14 0.05", "O 79 (InZn3) 2.70 0.31 0.42", "In 2 (6 O) 2.70 0.39 0.38", "Zn 13 (4 O) 2.74 -0.07 0.01", "In 5 (5 O, was 4 O) 2.88 0.30 -0.03", "O 72 (In3Zn, was In2Zn) 2.89 -0.05 0.35", "O 131 (Zn3) 3.07 -0.30 0.39", "O 93 (InZn3) 3.38 -0.21 0.06", "Zn 60 (4 O) 3.44 0.24 0.16", "Zn 14 (5 O) 3.48 -0.04 0.03", "O 94 (Zn4) 3.70 0.02 0.05", "O 110 (InZn3) 3.74 0.01 -0.06", "O 78 (In2Zn2, was In2Zn) 3.75 0.27 0.55", "O 89 (Zn4) 3.80 0.50 0.05", "Zn 28 (4 O) 3.85 -0.03 0.15", "O 109 (In2Zn2) 3.90 0.30 0.17"]}, "initial-state_shifts_in_r²SCAN_of_the_cell's_77_O_other_than_a_hydroxyl's": {"mean_change_from_the_perfect_film_of_the_11_within_4_Å_eV": 0.18, "greatest_eV": {"here": 0.57, "at_the_same_sites_in_the_perfect_film": 0.56}, "number_over_+0.8_eV": {"here": 0, "at_the_same_sites_in_the_perfect_film": 0}}, "rough_addition_to_the_shifts_beside_the_defect_if_it_were_alone,_with_no_background_or_free_carriers,_as_a_point_charge_in_the_film's_calculated_static_permittivity_eV": 0.23, "mean_seconds_for_one_hole_on_16_vCPUs,_with_the_last_two_starting_from_r²SCAN's_orbitals": {"the start in PBEsol": 176, "r²SCAN": 292, "LAK": 445, "HSE06": 2044}, "run_times": ["r²SCAN ground state, with core levels and field gradients, in VASP, 2 runs (150 to 151 atoms): 516 to 560 s each on 16 vCPUs (AMD EPYC).", "single points with a core hole in r²SCAN, then LAK, then HSE06, in VASP, 2 runs (151 atoms): 2,380 to 3,538 s each on 16 vCPUs (AMD EPYC).", "LAK ground state, with core levels and field gradients, in VASP (151 atoms): 427 s on 16 vCPUs (AMD EPYC).", "HSE06 ground state, with core levels and field gradients, in VASP (151 atoms): 1,806 s on 16 vCPUs (Intel Xeon)."]}